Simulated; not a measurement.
{"formula": "Mg3Pd4Sn2", "space_group": "P-3m1", "property": "relaxed structure and formation energy", "method": {"name": "r²SCAN", "program": "dft", "known_error": "On alloys and other crystals with few anions or none in our tests, it missed measured formation enthalpies by 0.05 eV per atom and volumes by 1.5% on average. Its competing phases and elements may have used any of our builds. Put on one zero, their energies agreed within 0.13 meV per atom in nine of ten, but about one magnetic run in fifty ended in another state."}, "notes": ["A learned potential took the relaxation's first steps, and DFT finished it. No distortion of lower symmetry was looked for, except any that an order of spins or orbitals brings, so the crystal may be unstable against one.", "The values with spin–orbit coupling rest on a further run, with no atom moved. All the others leave it out.", "The hull is built from a list of measured and predicted phases of these elements, in the same method. Most of those were relaxed by a learned potential and then loosely by DFT, which in a few left the potential's cell as it was.", "In our tests the cohesive energies of 22 transition metals missed by 0.4 eV per atom on average, and a compound carries its elements' errors in proportion.", "The states at the Fermi level are averaged over about 0.1 eV.", "A label such as Mg1 counts that element's sites, in the structure's order.", "The formation energy is relative to hcp Mg, fcc Pd (ferromagnetic in r²SCAN, unlike the real metal; the moments lower that metal by about 10 meV per Pd atom) and grey Sn.", "Our list of phases has no other structure of this formula, so none was compared.", "r²SCAN puts grey tin, the reference for Sn, about 0.1 eV per atom too far below white tin, the metal (against the real difference in Mehl et al., arXiv:2010.07168). So a metal's formation energy can be about 0.1 eV too high for each Sn atom, as our fit to measured intermetallics also finds, with a wide scatter. That changes its energy above the hull only where elemental Sn is a competing phase."], "values": {"formation_energy_eV_per_atom": -0.609, "energy_above_hull_meV_per_atom": 48, "cohesive_energy_eV_per_atom": 3.73, "band_gap_eV": 0.0, "states_at_fermi_level_per_eV_per_atom": 0.29, "unenhanced_sommerfeld_coefficient_mJ_per_K2_per_mol_of_atoms": 0.68, "density_g_per_cm3": 7.95, "volume_Å3_per_atom": 17.09, "magnetic_order": "none", "formation_energy_with_spin_orbit_eV_per_atom": -0.604, "band_gap_with_spin_orbit_eV": 0.0, "states_at_fermi_level_with_spin_orbit_per_eV_per_atom": 0.29, "dimensions_of_bonding": 3, "is_polar": false, "nearest_neighbours_Å": {"Mg–Pd": 2.73, "Pd–Sn": 2.78}, "neighbours": {"Mg1": "8 Pd (6 at 2.77 and 2 at 2.90 Å) and 6 Sn at 3.21 Å", "Mg2": "4 Pd (3 at 2.73 and 1 at 2.75 Å), 3 Mg at 2.93 Å and 4 Sn (1 at 3.12 and 3 at 3.18 Å)", "Pd1": "4 Mg (3 at 2.73 and 1 at 2.90 Å), 3 Sn at 2.81 Å and 4 Pd (1 at 2.86 and 3 at 3.28 Å)", "Pd2": "4 Mg (1 at 2.75 and 3 at 2.77 Å), 4 Sn at 2.78 Å and 6 Pd (3 at 3.19 and 3 at 3.28 Å)", "Sn": "7 Pd (4 at 2.78 and 3 at 2.81 Å) and 7 Mg (1 at 3.12, 3 at 3.18 and 3 at 3.21 Å)"}, "lowest_mixture_of_other_formulas": [{"formula": "Mg2Pd3Sn2", "space_group": "R3m", "share_of_atoms": 0.778, "formation_energy_eV_per_atom": -0.64, "structure_is_from": "OQMD"}, {"formula": "MgPd", "space_group": "Pm-3m", "share_of_atoms": 0.222, "formation_energy_eV_per_atom": -0.717, "structure_is_from": "the Materials Project"}], "energy_above_that_mixture_meV_per_atom": 48}, "structure": {"cell": {"a": 4.531, "c": 8.652}, "sites": [["Mg", "1a", 0, 0, 0], ["Mg", "2d", "1/3", "2/3", 0.4241], ["Pd", "2c", 0, 0, 0.3349], ["Pd", "2d", "1/3", "2/3", 0.1059], ["Sn", "2d", "1/3", "2/3", 0.7851]], "relaxed_in": "r²SCAN", "before_relaxation": {"source": "a calculated one from the Alexandria database", "space_group": "P-3m1", "cell": {"a": 4.574, "c": 8.725}, "sites": [["Mg", "1a", 0, 0, 0], ["Mg", "2d", "1/3", "2/3", 0.4247], ["Pd", "2c", 0, 0, 0.3345], ["Pd", "2d", "1/3", "2/3", 0.1101], ["Sn", "2d", "1/3", "2/3", 0.7871]]}}, "notes_on_the_results": {"notes": ["No lower state came from starting with parallel spins."]}, "run_times": {"relaxation_and_ground_state": ["The learned potential PET-MAD, first guess at the structure, which DFT may not use (9 atoms): 11 s on 4 vCPUs (AMD EPYC).", "r²SCAN single point, 5 runs (9 atoms): from 8 s (243 k-points, light settings) to 19 s (726 k-points) on 4 vCPUs (AMD EPYC), summing to 61 s.", "r²SCAN relaxation (9 atoms, 320 k-points, 5 steps): 8 s on 16 vCPUs (AMD EPYC).", "r²SCAN single point with band energies (9 atoms, 375 k-points, bands at 208 k-points): 14 s on 16 vCPUs (AMD EPYC).", "r²SCAN single point with density of states (9 atoms, 196 k-points, 1,568-point k-mesh for the density of states): 8 s on 16 vCPUs (AMD EPYC).", "r²SCAN+SOC single point with density of states (9 atoms, 196 k-points, 1,568-point k-mesh for the density of states): 25 s on 16 vCPUs (AMD EPYC).", "Together these used 19 vCPU-minutes."]}}